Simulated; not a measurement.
{"formula": "KSrRhCl6", "space_group": "P-31c", "property": "spin–orbit splittings at the band edges", "method": {"name": "r²SCAN with spin–orbit coupling", "program": "dft", "known_error": "In our tests on 11 semiconductors with no atom heavier than tellurium, r²SCAN's split-off energies were typically 5% under the measured ones (in Carrier and Wei, arXiv:cond-mat/0403409), while its gaps are usually too narrow, and its spin splittings have had only one test against measurement (Sakano et al., arXiv:1205.3005)."}, "notes": ["The bands, and so the gap, were made self-consistent with spin–orbit coupling, with no atom moved.", "The crystal has an inversion, which with time reversal keeps every level twofold, so no band's spins are split.", "Coordinates of k are in the reciprocal axes of the conventional cell.", "The remaining notes are on the crystal's structure and ground state.", "In our tests on compounds of Rh, Ir, Pd, Pt or Au with oxygen or a halogen, the gap in r²SCAN+rVV10 was typically 30 to 50% narrower than HSE06's, which may itself be too wide."], "values": {"r²SCAN_gap_without_the_coupling_eV": 2.29, "r²SCAN_gap_with_the_coupling_eV": 2.25, "valence_top_at": "near k = (0.48, −0.23, 0.25)", "conduction_bottom_at": "near k = (0.67, −0.33, 0.33)", "valence_spin_splitting_meV": 0, "valence_spin_splitting_coefficient_α_eV_Å": 0, "conduction_spin_splitting_meV": 0, "conduction_spin_splitting_coefficient_α_eV_Å": 0}, "structure": {"cell": {"a": 6.962, "c": 12.165}, "sites": [["K", "2b", 0, 0, 0], ["Sr", "2c", "1/3", "2/3", 0.25], ["Rh", "2d", "2/3", "1/3", 0.25], ["Cl", "12i", 0.0574, 0.3956, 0.6358]], "relaxed_in": "r²SCAN+rVV10", "starting_structure": "a calculated one from the Alexandria database"}, "ground_state": {"method": "r²SCAN+rVV10", "program": "dft", "energy_above_hull_meV_per_atom": 69, "magnetic_order": "none"}, "notes_on_the_results": {"notes": ["Without the coupling, neither edge is a threefold level that lies clear of the other bands, so no split-off energy is given."]}, "run_times": {"this_property": ["r²SCAN single point, 2 runs (18 atoms): 15 s (75 k-points) and 29 s (32 k-points) on 4 vCPUs (Intel Xeon).", "r²SCAN single point with band energies, 2 runs (18 atoms, 32 k-points): 12 s (bands at 35 k-points) and 30 s (bands at 26 k-points) on 16 vCPUs (Intel Xeon).", "r²SCAN+SOC single point with band energies (18 atoms, 32 k-points, with a search for the band edges over many further k-points): 25 s on 16 vCPUs (Intel Xeon).", "Together these used 21 vCPU-minutes."]}}